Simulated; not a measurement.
{"formula": "PbBi2Po2S2", "space_group": "R-3m", "property": "lattice thermal conductivity", "of": {"temperature_K": 600}, "method": {"name": "the phonons' Boltzmann equation with three-phonon, four-phonon and isotope scattering, and wave-like tunnelling between branches, on forces from r²SCAN+rVV10", "program": "The DFT code, phono3py 4.13 and FourPhonon 1.3, with our own scripts for the force constants", "known_error": "In our tests near 300 K, some in PBEsol, crystals that were too anharmonic for this method or had imaginary modes came out at 0.3 to 4 times the measured value."}, "notes": ["The crystal is taken as perfectly ordered, and any mixing of its elements on one kind of site, as in a solid solution, would usually lower the conductivity, and greatly if their masses differ widely.", "Po is taken as one isotope, and the defects that radioactive decay leaves in a real crystal, which lower its conductivity, are left out.", "Wavevectors q are in the reciprocal axes of the conventional cell.", "The vibrations are calculated without spin–orbit coupling, which can shift them with such heavy atoms.", "The remaining notes are on the crystal's structure and ground state.", "Nearly all the compounds of Po from which the hull is built are copies of like elements' compounds, so a missing competing phase is likelier than usual.", "The ground state's two gaps alone don't show whether spin–orbit coupling has inverted the bands.", "Without spin–orbit coupling, the gap in r²SCAN+rVV10 of a compound of Pb, Bi or Po can be far wider than the real one, as it is in PbTe and Bi₂Te₃.", "With spin–orbit coupling a gap in r²SCAN+rVV10 is usually too narrow, unless the bands are inverted, so it needn't be nearer the real one than the gap without."], "caution": "Some of these results are doubtful; see the notes after them.", "structure": {"cell": {"a": 4.291, "c": 40.824}, "sites": [["Pb", "3a", 0, 0, 0], ["Bi", "6c", 0, 0, 0.4161], ["Po", "6c", 0, 0, 0.1286], ["S", "6c", 0, 0, 0.2927]], "relaxed_in": "r²SCAN+rVV10", "starting_structure": "a calculated one, made by putting other elements into a structure from the Materials Project or the Crystallography Open Database, with its cell estimated from like compounds, by learned potentials and a fit to DFT's volumes"}, "values": {"conductivity_W_per_m_K": null}, "ground_state": {"method": "r²SCAN+rVV10", "program": "dft", "energy_above_hull_meV_per_atom": 0, "magnetic_order": "none"}, "notes_on_the_results": {"notes": ["The conductivity isn't settled, since in displacements as large as thermal motion's at 600 K the cubic forces are 31.1% of the harmonic ones, and we trust force constants of the lattice at rest only up to 30%. The fitted force constants give no imaginary phonon.", "Its phonons' widths are on average 18.3% of their frequencies, counting none as over 100%, where we trust this perturbation theory only up to 8%. Much of the heat would pass by tunnelling between modes, which this method overestimates in a crystal of weakly bound layers, chains or molecules. The solution itself came to 0.60 W/(m K), as a mean over directions. That and the figures below may be far off, and count as no values. In our tests, crystals that were too anharmonic mostly came out at 0.4 to 0.9 times their measured conductivities, but CuI at 4 times. The force constants were fitted to the forces in 114 randomly displaced supercells, with Born charges found by perturbation theory with r²SCAN.", "By direction, the solution came to 0.72 W/(m K) in the plane of a and b, and 0.38 along c. The lowest isn't settled, since much of it is tunnelling between modes, which this method overestimates across weakly bound layers or chains.", "The heat capacity is 1.33 MJ/(m³ K). In displacements as large as classical thermal motion's, the cubic forces are 31% of the harmonic ones. The strongest bonds set that figure, which says little of a loosely held atom. Over all the modes, most of which carry little heat, the phonons' widths are on average 18.3% of their frequencies. Four-phonon collisions make 22% of the scattering of those that carry the heat.", "Half of the heat is carried by phonons below 21 cm⁻¹, and nine tenths below 90, in a spectrum that reaches 231. Half is carried by free paths of over 8.8 nm, in modes that hold 1.0% of the heat capacity. Half is carried by phonons that are faster than 1.2 km/s, and half by those that live longer than 8.1 ps. These medians follow whichever modes still carry the heat, so more scattering can raise them.", "By frequency, in steps of 20 cm⁻¹ from zero, the shares of the heat are 40, 36, 8, 3, 6 and 3%, with 4% above 120. By branch, counted from the lowest at each wavevector, the first 6 carry 29, 21, 22, 4, 3 and 3%, and the other 15 together 19%.", "These are the 8 modes with the largest shares of the heat on this mesh of 1,521 wavevectors, each with its number of equivalent wavevectors, its frequency, speed and lifetime, and their joint share: branch 3 at q = (1/13, 0, 0), ×6, 20 cm⁻¹, 2.7 km/s, 9.5 ps, 3.3%; branch 3 at q = (0, 1/13, 1/3), ×6, 20 cm⁻¹, 2.6 km/s, 10 ps, 2.8%; branch 3 at q = (0, 0, 1/3), ×2, 6 cm⁻¹, 2.3 km/s, 110 ps, 2.8%; branch 1 at q = (1/13, 0, 0), ×6, 11 cm⁻¹, 1.7 km/s, 20 ps, 2.7%; branch 1 at q = (1/13, 0, 1/3), ×6, 10 cm⁻¹, 1.4 km/s, 34 ps, 2.6%; branch 2 at q = (1/13, 0, 0), ×6, 11 cm⁻¹, 1.6 km/s, 20 ps, 2.5%; branch 2 at q = (1/13, 0, 1/3), ×6, 10 cm⁻¹, 1.5 km/s, 28 ps, 2.4%; branch 3 at q = (1/13, 0, 1/3), ×6, 21 cm⁻¹, 2.2 km/s, 12 ps, 2.2%. The modes nearest Γ also stand for the longer waves that the mesh misses, so their shares, and those of the lowest frequencies, depend on the mesh. The four-phonon rates are sampled at random, so the lifetime and share of a mode that is scattered mostly that way can be far off.", "It would be 19% higher without four-phonon scattering, the same with one isotope of each element, and the same by relaxation times, which treat every collision as resisting the flow. Tunnelling between modes gives 41% of it, or 0.25 W/(m K), which is left out of the shares of the heat above. Our own correction for the longest sound waves, which phono3py's mesh samples poorly, gives 5% of the conductivity. In grains of 100 nm, whose walls scatter every phonon, it is 0.55 W/(m K), or 92% as much. That includes 0.24 W/(m K) of tunnelling, which was calculated again with the walls' scattering added to the modes' widths. Of the heat in those grains, tunnelling aside, half is carried below 26 cm⁻¹ and nine tenths below 96, and the lowest three branches carry 67%. Tunnelling isn't calculated again for the mean values without four-phonon scattering and with one isotope of each element, but is held at 0.25 W/(m K).", "By the fitted force constants, the lowest optical mode at Γ is 25 cm⁻¹, moving the atoms mostly perpendicular to c, with 59% of its kinetic energy on Bi and 41% on Po; and the lowest mode of the waves that double the cell, at q = (0, 0, 3/2), is 12 cm⁻¹, moving the atoms mostly perpendicular to c, with 40% of its kinetic energy on Bi, 33% on Po and 23% on Pb. Under 40 cm⁻¹ the fit can be off by tens of cm⁻¹, and can hide a weak instability. A mode can be low because its atoms are heavy, so these shares needn't show which atom is held most loosely.", "At 600 K its phonons are strongly damped. Heat then also shifts their frequencies, which is left out, and can change the value by a third or more.", "A separate calculation of its harmonic spectrum, by frozen waves, found no imaginary mode at its own wavevectors."]}, "run_times": {"this_property": ["Drawing of randomly displaced supercells: 1 s on 4 vCPUs (Intel Xeon).", "r²SCAN+rVV10 single point, 114 runs: from 28 s (21 atoms, 16 k-points) to 3.1 min (35 atoms, 24 k-points) on 16 vCPUs (Intel Xeon), summing to 1.9 h.", "r²SCAN+rVV10 single point, 4 runs (35 atoms, 4 k-points): 4.0 to 4.5 min each on 4 vCPUs (Intel Xeon), summing to 17 min.", "r²SCAN DFPT permittivity and Born charges with their ground state (7 atoms, 196 k-points, 3,360-point non-uniform k-mesh for the field's response in a reduced basis): 14 min on 32 vCPUs (AMD EPYC).", "phono3py and FourPhonon, phonon Boltzmann transport with three-phonon scattering and randomly sampled four-phonon processes, after a fit of force constants to given forces (7 atoms, 1,521 three-phonon q-points): 3.2 min on 16 vCPUs (Intel Xeon).", "Together these used 40 vCPU-hours."]}}